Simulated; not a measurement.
{"formula": "Pd2AuF11", "space_group": "Ibam", "property": "one free layer's structure and bands, and the energy to peel it off the crystal", "method": {"name": "r²SCAN+rVV10, with HSE06 for the gap that is marked so", "program": "dft", "known_error": "In our tests its exfoliation energies lay within the wide scatter of measurements for three crystals and 35% under the one measurement for a fourth, the gaps of 11 monolayers were on average a fifth narrower than tunnelling spectra give on a substrate (which itself narrows them), and the ionisation energies of three dichalcogenides were within 0.15 eV of the usual values on a substrate, so that with the narrow gaps their affinities came out 0.4 to 0.6 eV too large, while wide-gap BN's ionisation energy was 1.5 eV too small. Those tests were all without HSE06."}, "notes": ["The layer's other figures leave out spin–orbit coupling.", "The shortest contact between the crystal's layers is F–F.", "The layer was relaxed with about 14 Å of vacuum between its images, keeping its symmetry, and wasn't tested for distortions or unstable vibrations. Its cell is converged to about 0.3% by its stress, with any steps made between relaxations in fixed cells.", "The space group and the ground state are the bulk crystal's, as are the sizes of the errors in the later notes, though their warnings about the method hold for the layer too."], "caution": "Some of these results are doubtful; see the notes after them.", "structure": {"free_layer": {"layer_group_in_its_standard_setting": "pmaa", "cell": {"a": 7.534, "b": 10.907, "gamma": 90.0}, "columns": ["element", "x", "y", "height_Å"], "atoms": [["Pd", 0.278, 0.0, -1.078], ["Pd", 0.722, 0.5, -1.078], ["Pd", 0.278, 0.5, 1.078], ["Pd", 0.722, 0.0, 1.078], ["Au", 0.0, 0.25, 0.0], ["Au", 0.0, 0.75, 0.0], ["F", 0.3644, 0.124, -2.144], ["F", 0.3644, 0.876, -2.144], ["F", 0.6356, 0.376, -2.144], ["F", 0.6356, 0.624, -2.144], ["F", 0.0599, 0.0, -1.935], ["F", 0.9401, 0.5, -1.935], ["F", 0.1899, 0.3701, -0.194], ["F", 0.1899, 0.6299, -0.194], ["F", 0.8101, 0.1299, -0.194], ["F", 0.8101, 0.8701, -0.194], ["F", 0.5, 0.0, 0.0], ["F", 0.5, 0.5, 0.0], ["F", 0.1899, 0.1299, 0.194], ["F", 0.1899, 0.8701, 0.194], ["F", 0.8101, 0.3701, 0.194], ["F", 0.8101, 0.6299, 0.194], ["F", 0.0599, 0.5, 1.935], ["F", 0.9401, 0.0, 1.935], ["F", 0.3644, 0.376, 2.144], ["F", 0.3644, 0.624, 2.144], ["F", 0.6356, 0.124, 2.144], ["F", 0.6356, 0.876, 2.144]], "relaxed_in": "r²SCAN+rVV10"}, "bulk_crystal": {"cell": {"a": 7.833, "b": 10.412, "c": 10.62}, "sites": [["Pd", "8j", 0.2214, 0.4044, 0], ["Au", "4a", 0, 0, 0.25], ["F", "4d", 0.5, 0, 0], ["F", "8j", 0.0676, 0.826, 0], ["F", "16k", 0.1461, 0.3016, 0.1307], ["F", "16k", 0.1891, 0.0243, 0.1312]], "relaxed_in": "r²SCAN+rVV10", "starting_structure": "a calculated one from the Alexandria database"}}, "values": {"exfoliation_energy_meV_per_Å2": 10.8, "exfoliation_energy_meV_per_atom": 32, "layer_band_gap_eV": 1.18, "layer_gap_is_direct": true, "layer_valence_top_at": "Γ", "layer_conduction_bottom_at": "Γ", "layer_band_gap_hse06_eV": 2.75, "layer_band_gap_with_spin_orbit_eV": 1.12, "layer_ionisation_energy_eV": 9.68, "layer_electron_affinity_eV": 8.5, "layer_magnetic_order": "none", "layer_thickness_between_outermost_nuclei_Å": 4.29, "layer_strain_when_freed_percent": {"least": -3.8, "greatest": 2.7}, "layer_spacing_in_the_crystal_Å": 5.21, "shortest_contact_between_layers_Å": 2.55}, "ground_state": {"method": "r²SCAN+rVV10", "program": "dft", "energy_above_hull_meV_per_atom": 84, "magnetic_order": "none"}, "notes_on_the_results": {"notes": ["Where the edges lie is less sure than the gap, since other valleys may come close.", "In HSE06, by the DFT code, at the same positions and without spin–orbit coupling, the layer's gap is 2.75 eV, direct or nearly so. The crystal's gap in HSE06 is 2.48 eV.", "In the DFT code's r²SCAN+rVV10, the layer's gap is 1.12 eV with spin–orbit coupling and 1.18 eV without.", "The remaining notes are on the crystal's structure and ground state.", "In our tests on compounds of Rh, Ir, Pd, Pt or Au with oxygen or a halogen, so narrow a gap in r²SCAN+rVV10 was typically 45 to 65% narrower than HSE06's, which may itself be too wide."]}, "run_times": {"this_property": ["r²SCAN+rVV10 single point, 11 runs (28 atoms): from 10 s (12 k-points, cell with vacuum) to 24 s (84 k-points) on 16 vCPUs, summing to 3.2 min.", "r²SCAN+rVV10 single point, 2 runs (28 atoms, cell with vacuum): 29 s (9 k-points) and 30 s (6 k-points) on 4 vCPUs (AMD EPYC).", "r²SCAN+rVV10 relaxation in a fixed cell, 5 runs (28 atoms, 12 k-points, cell with vacuum): from 14 s (5 steps) to 35 s (7 steps) on 16 vCPUs, summing to 1.9 min.", "r²SCAN+rVV10 single point with band energies, 4 runs (28 atoms, cell with vacuum): from 16 s (9 k-points, bands at 8 k-points) to 46 s (9 k-points, bands at 24 k-points) on 16 vCPUs, summing to 98 s.", "HSE06 single point with band energies (28 atoms, 4 k-points, bands at 1 k-point, cell with vacuum): 44 s on 32 vCPUs (AMD EPYC).", "HSE06 single point (28 atoms, 45 k-points): 36 s on 16 vCPUs (AMD EPYC).", "r²SCAN+rVV10+SOC single point with band energies (28 atoms, 6 k-points, bands at 11 k-points, cell with vacuum): 40 s on 16 vCPUs (AMD EPYC).", "Together these used 2.6 vCPU-hours."]}}